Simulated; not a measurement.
{"title": "Selective deposition: Ru(tmm)(CO)₃ [tricarbonyl(trimethylenemethane)ruthenium] on a layer of the inhibitor aniline on hydroxylated monoclinic ZrO₂(-111), with 4.5 bridging OH per nm²", "layer": {"each_molecule_binds_by": "aniline + OH* → C₆H₆N* + H₂O", "molecules_in_the_full_cell": 3, "molecules_per_nm2": 2.3, "note": "The layer is taken as given here, whether or not it would form and last at a process's temperature."}, "notation": "A star marks what is bound to the surface, and an inhibitor's group is written as its formula in square brackets.", "series": [{"series": "Selective deposition: Ru(tmm)(CO)₃ [tricarbonyl(trimethylenemethane)ruthenium] on a layer of aniline on each surface", "what_changes": "the surface"}, {"series": "Selective deposition: each precursor on a layer of aniline on hydroxylated monoclinic ZrO₂(-111), with 4.5 bridging OH per nm²", "what_changes": "the precursor"}, {"series": "Selective deposition: Ru(tmm)(CO)₃ [tricarbonyl(trimethylenemethane)ruthenium] on a layer of each inhibitor on hydroxylated monoclinic ZrO₂(-111), with 4.5 bridging OH per nm²", "what_changes": "the inhibitor"}], "method": {"slab": "The slab was cut from the bulk crystal, with 3 trilayers, of which the lowest is held. Water was split on it, at places that were sought with the learned potential PET-MAD and ranked in r²SCAN+rVV10. Its back has the same ending, which is held too. Learned potentials proposed the layer's packing. For this record DFT relaxed all but the 45 held atoms of the slab's 159 (Zr₃₆C₁₈H₂₇N₃O₇₅), in a periodic cell of 11.97 by 12.18 Å at 114° (1.33 nm²) that is 30 Å high. Those atoms and that height are the full layer's.", "dft": "Plane-wave PAW DFT, with a cutoff of 540 eV (around which the plane waves fade out), the Γ point alone, Gaussian smearing of 0.01 eV and a dipole correction. Each gas is one molecule in a box, at the same cutoff. Structures were converged on r²SCAN+rVV10's own forces, to 0.05 eV/Å, or at worst 0.1, unless a doubt says otherwise, by our optimiser, in which a learned potential only chooses the next point. Each energy is then a single point with a search for lower electronic states, magnetic ones included. The values in HSE06-D3(BJ), optB88-vdW, rev-vdW-DF2 and ωB97M-V are such single points on r²SCAN+rVV10's structures, and not those methods' own minima or saddles.", "search": "The structures were proposed by the potential PET-MAD (PET-MAD-S 1.6, learned from r²SCAN without spin), with D3(BJ) added. For binding, the whole precursor was dropped on the layer from up to 32 starts, and the lowest were briefly annealed with the layer. A reaction's own start counts as bound too, unless the potential's way in to it has a hump that would hinder it. A lower start behind such a hump is noted, or listed as a reaction if it binds by over 1.8 eV. Each search's energies count from the lowest, in DFT, of a few forms of the layer alone, among them any lower one that it had itself made. These reactions were searched, unless a note says otherwise: the sort that is fastest on the clean face and up to two others, at the roomiest places that the layer leaves, and the likeliest of a few sorts of attack on the inhibitor. For each, the precursor was lowered into the layer from up to 32 starts, held with its bonds half made, and annealed. The lowest structures were climbed to saddles, or scanned along those bonds. Where the top was low, the precursor was also drawn back out by stages, to look for a higher point on its way in. DFT then converged the best path's top and its products, but didn't follow the path between them. A saddle has a negative curvature in DFT along the reacting bonds, and may have soft unstable motions besides. Where none was reached, the top is a structure that springs held, without the springs' energy, which can lie above or below the true saddle. Where the way in has a top too, the values are for the one whose free energy at 500 K is estimated to be higher, and each rate takes whichever is higher by its own method and temperature. A second learned potential also annealed some of the best structures, and its structure is used where DFT found that clearly lower. Where that had lowered a saddle much, its products were also relaxed from there, and are given if they're clearly lower. A lower pose or path, or another reaction altogether, may exist.", "warnings": "The optimiser's points go through the program's interface for dynamics, which can warn of a trajectory's energy whenever the search jumps to an unrelated structure. A real change of electronic state at a given structure shows against its single point, and is then listed as a doubt.", "states": "All of these are r²SCAN+rVV10's, unless a key names another method. An atom's number is its place in the cell, and a bonded neighbour is any atom within about 1.3 times the sum of the covalent radii, which at a saddle can be a mere contact. Energies count from the surface before the step, with any arriving gas far away. A slab's gap and edges are those of the whole thin slab at its k-points, surface states and underside included, so they aren't the material's own. The dipole is the whole cell's, and is positive where its positive end is on top. The room above a site is the mean distance to the inhibitors' nearest heavy atom from points 1.5, 3 and 4.5 Å above it, each counted up to 6 Å. Positions are those of the precursor and the atoms that hold it, with the vacuum along +z.", "rates": "Rates are by transition-state theory, from each named method's energies on r²SCAN+rVV10's structures, with a value for each temperature. The spread is the range of the methods' logarithms. rev-vdW-DF2 and optB88-vdW are close kin, so their agreement shows little. Gases are ideal, with their translation, rigid rotation, symmetry number and spin. Calculated vibrations are r²SCAN+rVV10's harmonic ones, of the whole molecule and of the surface's light atoms that it engages. A small imaginary one counts as real, and any under 50 cm⁻¹ is raised to that. Estimated vibrations come from a rule of ours, which turns a gas's rigid motions into soft vibrations and is fitted to calculated ones, so their prefactors are only typical ones. On 919 calculated states, most of them outside that fit, it misses the free energy's thermal part by 12% on average (about 13-fold in a rate at 280 °C), and by far more with bulky ligands, so it's shifted to match a like calculated state where there is one. For a bulky precursor that is bonded or reacting on an insulator's layer, that shift instead comes from fits of ours to how tightly its structure is held, made on about 4,000 calculated states. With each face left out in turn, they miss those states' thermal part by 5% on average (about threefold in a rate at 250 °C). They're less sure in the most crowded states, and at a top that is no saddle. Every site is taken to cover 0.2 nm², to match the calculated one, to ignore its neighbours and to trap each molecule that strikes it while it's empty. Desorption follows from that by detailed balance. “At once” marks a constant over kT/h, about 10¹³ s⁻¹, where this theory fails and no spread is given. A reaction's rate is how fast an unreacted site is converted for good, if that were its only reaction. A product can fall back until its by-product leaves, or until a further step uses it up, which is assumed to take a second. Only the time that a site spends unreacted is counted, so a rate can exceed that step's. The rate includes the wait for a molecule, so it can't exceed the collisions, and methods that all reach that limit may still differ on the barrier. Tunnelling, other conformers and a weakly bound molecule's free gliding are left out, so the spread isn't the whole error. These are single steps on an ideal face, and not rates of growth."}, "known_errors": ["This method's transition states missed our check against measurements: r²SCAN+rVV10 put 18 of 19, mostly of small molecules on silicon and metals, lower against the gas than experiments do, and was off by 0.38 eV on average (76% of their mean size, or 3.7 decades in a rate at 250 °C), and rev-vdW-DF2 by 0.30 eV (59%). A second check judged r²SCAN+rVV10's mean errors by pass marks that we fixed beforehand. Its measurements are mostly of small molecules, and its desorptions mostly of weakly bound ones, near 200 K. The 55 free-energy barriers to desorption from metals were 22% off, mostly too high, which passes, but is no better than guessing one value for all (rev-vdW-DF2 was 30% off, mostly too low, and misses). Without Au and Ag r²SCAN+rVV10's error is 32%, which would miss. The 31 on bare oxides and graphite were 18% off, which passes (rev-vdW-DF2 was 29% off, and misses). The 20 prefactors of desorption were 1.5 decades off, mostly too high, which only just passes, but is no better than guessing one value for all. The 16 free-energy barriers to a first reaction on metals were 26% off, mostly too low, which misses (rev-vdW-DF2 was 26% off, mostly too low, and misses). The 14 free-energy barriers to a layer's decomposition on metals were 51% off, mostly too high, which misses, and is no better than guessing one value for all (rev-vdW-DF2 was 50% off, and misses). The worst was four times too high, in a perfect layer that left its fragments no free site, and 3 more layers gave no value. The 10 chances that a precursor reacts at a collision were 4.2 decades off, too high in 8, which misses, and is no better than guessing one value for all (rev-vdW-DF2 was 4.0 decades off, too high in 8, and misses). About half of those references are our estimates from the dose that saturates a face, whereas the calculation is for its best site. The 12 chances that H₂ or CH₄ reacts at a collision with a metal were 1.6 decades off, too high in 12, which passes (rev-vdW-DF2 was 1.0 decades off, too high in 10, and passes). The 43 full layers' densities were 27% off, which misses. On metals the outcome was right for 42 of 43 molecules that react on heating, and 18 of 27 that leave whole, which misses. Another 5 of its slowest cases hadn't ended. No rate was checked for a precursor of Mo, Ru or Hf, on a native oxide, or for any precursor on a layer.", "The layer is one packing in a small periodic cell, on an ideal slab, and a missing molecule repeats in every cell. A real layer has a range of gaps, and boundaries and dirt, and can spread aside to make room. A co-reactant can also change it, as by hydrolysing a silane's remaining ligands. So these numbers don't say whether a real film grows. No barrier in a layer has been checked against a measurement.", "Forty cases on layers were searched again, from another seed and with twice the effort. In r²SCAN+rVV10, 76 bound states moved by 0.06 eV on average (5% of the binding), and three were lower by 0.2 to 0.9 eV. 126 reactions' tops moved by 0.15 eV (13% of their mean distance from the gas's level): 12 were lower by 0.2 to 1.3 eV, and 14 higher by 0.2 to 1.0. So the fastest rate at 250 °C moved over a hundredfold on 17 of 75 faces. Both searches share their potentials and their rules for sites, and can miss the same path.", "Outside the rates, energies are electronic ones, extrapolated to no smearing, with no zero-point, thermal or entropy terms and no spin–orbit coupling. They hold for this slab and coverage, and the slab's size wasn't varied for this case.", "These are calculated steps on ideal slabs, and no forecast of whether or where a film grows, even where the methods agree. A rule that we built on such steps called 22 of 50 published cases of selective deposition rightly (44%), where always saying “no selectivity” gets 25."], "on_the_full_layer": {"the_layer_alone": {"room_above_the_roomiest_site_Å": 3.7, "gap_eV": {"r²SCAN+rVV10": 2.85, "HSE06-D3(BJ)": 3.61}, "band_edges_from_the_vacuum_eV": {"r²SCAN+rVV10": {"highest_filled": -5.12, "lowest_empty": -2.28}, "HSE06-D3(BJ)": {"highest_filled": -5.51, "lowest_empty": -1.9}}, "dipole_e_Å": -0.13}, "binding": {"value": {"quantity": "adsorption energy of the whole precursor, which is negative where it binds", "eV": {"r²SCAN+rVV10": -0.88, "HSE06-D3(BJ)": -0.9, "optB88-vdW": -0.99, "rev-vdW-DF2": -0.71, "ωB97M-V": -0.92}, "agreement": "The slab's 5 methods with dispersion agree on the sign, and span 0.28 eV, or 32% of r²SCAN+rVV10's value."}, "held_by": "bonding of its O to the face's Zr and hydrogen bonding of its O to an inhibitor's H", "shortest_distances_Å": {"its O to an inhibitor's H": 2.17, "its O to the face's Zr": 2.57}, "height_of_its_Ru_above_the_undisturbed_layer's_highest_heavy_atom_Å": 1.1, "bader_charge_of_the_bound_molecule_e": -0.02}, "reactions": [{"sort": "addition of the face's O–H to its tmm ligand and its Ru", "equation": "O–H* + Ru(tmm)(CO)₃ → O–Ru(CO)₃(tmm·H)*"}, {"sort": "loss of its CO to the gas", "equation": "Ru(tmm)(CO)₃ → Ru(tmm)(CO)₂* + CO"}, {"sort": "an attack at a lone pair of the inhibitor's N", "equation": "[C₆H₆N]* + Ru(tmm)(CO)₃ → [C₆H₆N]Ru(tmm)(CO)₂* + CO", "outcome": "DFT converged a saddle. On the way in between the inhibitors, the potential found no hump that lay above both its own top of the reaction and a level 1.1 eV under the gas.", "doubts": ["Some of these results are doubtful; see the notes after them."], "values": [{"quantity": "energy of the saddle, from the layer and the gas apart", "eV": {"r²SCAN+rVV10": 1.16, "HSE06-D3(BJ)": 1.07, "optB88-vdW": 0.94, "rev-vdW-DF2": 1.31, "ωB97M-V": 0.93}, "agreement": "The slab's 5 methods with dispersion agree on the sign, and span 0.38 eV, or 33% of r²SCAN+rVV10's value."}, {"quantity": "barrier, from the bound precursor to the saddle", "eV": {"r²SCAN+rVV10": 2.04, "HSE06-D3(BJ)": 1.96, "optB88-vdW": 1.93, "rev-vdW-DF2": 2.02, "ωB97M-V": 1.86}, "agreement": "The slab's 5 methods with dispersion span 0.18 eV, or 9% of r²SCAN+rVV10's value."}, {"quantity": "reaction energy with all the products on the surface, from the layer and the gas apart", "eV": {"r²SCAN+rVV10": 0.71, "HSE06-D3(BJ)": 0.51, "optB88-vdW": 0.49, "rev-vdW-DF2": 0.85, "ωB97M-V": 0.34}, "agreement": "The slab's 5 methods with dispersion agree on the sign, and span 0.51 eV, or 72% of r²SCAN+rVV10's value."}, {"quantity": "reaction energy with its last product in the gas, from the layer and the gas apart", "eV": {"r²SCAN+rVV10": 0.9, "HSE06-D3(BJ)": 0.72, "optB88-vdW": 0.73, "rev-vdW-DF2": 1.02, "ωB97M-V": 0.54}, "agreement": "The slab's 5 methods with dispersion agree on the sign, and span 0.48 eV, or 53% of r²SCAN+rVV10's value."}], "states": [{"state": "the reaction's top", "energy_eV": 1.16, "lengths_Å": {"Ru160–N134": 3.09, "Ru160–C171": 2.82}, "height_of_its_Ru_above_the_undisturbed_layer's_highest_heavy_atom_Å": 0.2, "bonded_neighbours_Å": {"N134": "H141 1.02, C135 1.38, Zr98 2.26", "Ru160": "C173 1.85, C175 1.89, C162 2.08, C164 2.14, C161 2.27, C163 2.32", "C171": "O172 1.14"}, "bader_charges_e": {"N134": -1.25, "Ru160": 0.85, "C171": 1.13}, "gap_eV": {"r²SCAN+rVV10": 2.38, "HSE06-D3(BJ)": 3.16}, "dipole_e_Å": -0.22}, {"state": "the products on the surface", "energy_eV": 0.71, "lengths_Å": {"Ru160–N134": 2.35, "Ru160–C171": 5.25}, "height_of_its_Ru_above_the_undisturbed_layer's_highest_heavy_atom_Å": -0.5, "bonded_neighbours_Å": {"N134": "H141 1.02, C135 1.41, Ru160 2.35, Zr98 2.35", "Ru160": "C173 1.86, C175 1.87, C162 2.07, C164 2.17, C163 2.25, C161 2.28, N134 2.35", "C171": "O172 1.13"}, "bader_charges_e": {"N134": -1.22, "Ru160": 0.89, "C171": 1.2}, "gap_eV": {"r²SCAN+rVV10": 2.58, "HSE06-D3(BJ)": 3.31}, "dipole_e_Å": -0.36}, {"state": "the surface without what leaves", "energy_eV": 0.9, "lengths_Å": {"Ru160–N134": 2.35}, "height_of_its_Ru_above_the_undisturbed_layer's_highest_heavy_atom_Å": -0.5, "bonded_neighbours_Å": {"N134": "H141 1.02, C135 1.41, Ru160 2.35, Zr98 2.35", "Ru160": "C173 1.86, C175 1.87, C162 2.07, C164 2.18, C163 2.24, C161 2.28, N134 2.35"}, "bader_charges_e": {"N134": -1.22, "Ru160": 0.89}, "gap_eV": {"r²SCAN+rVV10": 2.57, "HSE06-D3(BJ)": 3.3}, "dipole_e_Å": -0.36}], "positions_Å": {"the reaction's top": "Zr98 -3.59 9.48 14.40; N134 -3.87 9.62 16.64; C135 -5.16 9.69 17.15; H141 -3.45 8.75 16.97; Ru160 -2.39 10.97 19.00; C161 -0.22 10.69 18.43; C162 -0.50 10.75 19.83; C163 -1.14 9.63 20.43; C164 -1.03 12.02 20.26; H165 0.24 11.57 17.98; H166 0.02 9.73 17.99; H167 -1.47 9.70 21.45; H168 -0.94 8.64 20.04; H169 -1.37 12.12 21.29; H170 -0.63 12.93 19.82; C171 -3.64 8.52 19.64; O172 -4.02 8.21 20.66; C173 -2.71 12.51 18.03; O174 -2.79 13.62 17.70; C175 -3.92 11.28 20.06; O176 -4.78 11.58 20.76"}, "notes_on_the_results": {"doubts": ["Its saddle wasn't followed down to the reactants and the products."]}}], "not_searched": ["The clean face's reaction Ru(tmm)(CO)₃ → RuC₇H₆O₃*, with new covalent bonds wasn't searched here."], "rates": {"celsius": [150, 250, 350], "gas_pressure_Pa": 10, "log10_collisions_with_a_site_per_second": [4.2, 4.2, 4.1], "the_whole_molecule": {"vibrations": "estimated", "entropy_of_adsorption_J_per_mol_K_at_250_C_and_1_bar": -176, "desorption": {"log10_prefactor_per_second_at_250_C": 17.1, "arrhenius_activation_energy_eV_at_250_C": {"r²SCAN+rVV10": 0.77, "rev-vdW-DF2": 0.6, "optB88-vdW": 0.89, "HSE06-D3(BJ)": 0.8, "ωB97M-V": 0.82}, "log10_rate_constant_per_second": {"r²SCAN+rVV10": [7.9, 9.7, 10.9], "rev-vdW-DF2": [9.9, 11.3, 12.2], "optB88-vdW": [6.5, 8.6, 9.9], "HSE06-D3(BJ)": [7.6, 9.5, 10.7], "ωB97M-V": [7.3, 9.2, 10.5], "spread": [3.4, 2.7, 2.3]}}, "log10_share_of_sites_taken_if_it_did_not_react": {"r²SCAN+rVV10": [-3.7, -5.5, -6.7], "rev-vdW-DF2": [-5.7, -7.1, -8.1], "optB88-vdW": [-2.3, -4.4, -5.8], "HSE06-D3(BJ)": [-3.4, -5.3, -6.5], "ωB97M-V": [-3.1, -5.1, -6.3], "spread": [3.4, 2.7, 2.3]}}, "reactions": [{"equation": "O–H* + Ru(tmm)(CO)₃ → O–Ru(CO)₃(tmm·H)*"}, {"equation": "Ru(tmm)(CO)₃ → Ru(tmm)(CO)₂* + CO"}, {"equation": "[C₆H₆N]* + Ru(tmm)(CO)₃ → [C₆H₆N]Ru(tmm)(CO)₂* + CO, where the inhibitor's group is in square brackets", "vibrations": "estimated", "over_its_transition_state_from_the_bound_molecule": {"log10_prefactor_per_second_at_250_C": 12.1, "arrhenius_activation_energy_eV_at_250_C": {"r²SCAN+rVV10": 2.02, "rev-vdW-DF2": 2.01, "optB88-vdW": 1.91, "HSE06-D3(BJ)": 1.95, "ωB97M-V": 1.84}, "log10_rate_constant_per_second": {"r²SCAN+rVV10": [-12.0, -7.4, -4.2], "rev-vdW-DF2": [-11.7, -7.2, -4.1], "optB88-vdW": [-10.7, -6.3, -3.3], "HSE06-D3(BJ)": [-11.1, -6.7, -3.6], "ωB97M-V": [-9.8, -5.6, -2.8], "spread": [2.2, 1.8, 1.4]}}, "log10_reverse_rate_constant_per_second": {"r²SCAN+rVV10": [7.2, 8.2, 8.8], "rev-vdW-DF2": [7.0, 8.0, 8.7], "optB88-vdW": [7.2, 8.2, 8.8], "HSE06-D3(BJ)": [5.9, 7.1, 8.0], "ωB97M-V": [5.4, 6.7, 7.6], "spread": [1.8, 1.5, 1.2]}, "desorption_of_its_by_product": "at once", "log10_chance_that_a_colliding_molecule_reacts_before_it_leaves": {"r²SCAN+rVV10": [-19.8, -17.0, -15.1], "rev-vdW-DF2": [-21.7, -18.5, -16.3], "optB88-vdW": [-17.2, -14.9, -13.3], "HSE06-D3(BJ)": [-18.7, -16.1, -14.3], "ωB97M-V": [-17.1, -14.9, -13.3], "spread": [4.6, 3.6, 3.0]}, "log10_rate_per_site_per_second_if_it_were_the_only_reaction": {"r²SCAN+rVV10": [-15.6, -12.9, -11.0], "rev-vdW-DF2": [-17.4, -14.3, -12.2], "optB88-vdW": [-13.0, -10.7, -9.2], "HSE06-D3(BJ)": [-14.5, -11.9, -10.2], "ωB97M-V": [-12.9, -10.7, -9.1], "spread": [4.5, 3.6, 3.1]}}]}}, "on_the_layer_with_one_molecule_missing": {"the_layer_alone": {"room_above_the_roomiest_site_Å": 5.1, "gap_eV": {"r²SCAN+rVV10": 2.97, "HSE06-D3(BJ)": 3.75}, "band_edges_from_the_vacuum_eV": {"r²SCAN+rVV10": {"highest_filled": -5.17, "lowest_empty": -2.19}, "HSE06-D3(BJ)": {"highest_filled": -5.55, "lowest_empty": -1.81}}, "dipole_e_Å": -0.06}, "binding": {"value": {"quantity": "adsorption energy of the whole precursor, which is negative where it binds", "eV": {"r²SCAN+rVV10": -0.98, "HSE06-D3(BJ)": -1.1, "optB88-vdW": -1.1, "rev-vdW-DF2": -0.8, "ωB97M-V": -1.07}, "agreement": "The slab's 5 methods with dispersion agree on the sign, and span 0.30 eV, or 31% of r²SCAN+rVV10's value."}, "held_by": "bonding of its O to the face's Zr and hydrogen bonding of its O to the face's H", "shortest_distances_Å": {"its O to the face's H": 2.18, "its O to the face's Zr": 2.52}, "height_of_its_Ru_above_the_undisturbed_layer's_highest_heavy_atom_Å": 0.2, "bader_charge_of_the_bound_molecule_e": -0.02}, "reactions": [{"sort": "addition of the face's O–H to its tmm ligand and its Ru", "equation": "O–H* + Ru(tmm)(CO)₃ → O–Ru(CO)₃(tmm·H)*"}, {"sort": "loss of its CO to the gas", "equation": "Ru(tmm)(CO)₃ → Ru(tmm)(CO)₂* + CO"}, {"sort": "an attack at a lone pair of the inhibitor's N", "equation": "[C₆H₆N]* + Ru(tmm)(CO)₃ → [C₆H₆N]Ru(tmm)(CO)₂* + CO"}], "not_searched": ["The clean face's reaction Ru(tmm)(CO)₃ → RuC₇H₆O₃*, with new covalent bonds wasn't searched here."], "rates": {"celsius": [150, 250, 350], "gas_pressure_Pa": 10, "log10_collisions_with_a_site_per_second": [4.2, 4.2, 4.1], "the_whole_molecule": {"vibrations": "estimated", "entropy_of_adsorption_J_per_mol_K_at_250_C_and_1_bar": -175, "desorption": {"log10_prefactor_per_second_at_250_C": 17.1, "arrhenius_activation_energy_eV_at_250_C": {"r²SCAN+rVV10": 0.88, "rev-vdW-DF2": 0.69, "optB88-vdW": 1.0, "HSE06-D3(BJ)": 1.0, "ωB97M-V": 0.96}, "log10_rate_constant_per_second": {"r²SCAN+rVV10": [6.6, 8.6, 10.0], "rev-vdW-DF2": [8.8, 10.4, 11.5], "optB88-vdW": [5.1, 7.4, 9.0], "HSE06-D3(BJ)": [5.2, 7.5, 9.0], "ωB97M-V": [5.6, 7.8, 9.3], "spread": [3.7, 3.0, 2.5]}}, "log10_share_of_sites_taken_if_it_did_not_react": {"r²SCAN+rVV10": [-2.4, -4.5, -5.8], "rev-vdW-DF2": [-4.6, -6.2, -7.3], "optB88-vdW": [-1.0, -3.3, -4.8], "HSE06-D3(BJ)": [-1.0, -3.3, -4.9], "ωB97M-V": [-1.4, -3.6, -5.1], "spread": [3.6, 2.9, 2.5]}}, "reactions": [{"equation": "O–H* + Ru(tmm)(CO)₃ → O–Ru(CO)₃(tmm·H)*"}, {"equation": "Ru(tmm)(CO)₃ → Ru(tmm)(CO)₂* + CO"}, {"equation": "[C₆H₆N]* + Ru(tmm)(CO)₃ → [C₆H₆N]Ru(tmm)(CO)₂* + CO, where the inhibitor's group is in square brackets", "vibrations": "estimated", "over_its_transition_state_from_the_bound_molecule": {"log10_prefactor_per_second_at_250_C": 12.4, "log10_rate_constant_per_second": {"r²SCAN+rVV10": [-11.6, -7.1, -3.9], "rev-vdW-DF2": [-11.2, -6.7, -3.6], "optB88-vdW": [-10.7, -6.3, -3.3], "HSE06-D3(BJ)": [-12.1, -7.4, -4.2], "ωB97M-V": [-11.3, -6.8, -3.7], "spread": [1.4, 1.1, 0.9]}}, "log10_rate_per_site_per_second_if_it_were_the_only_reaction": {"r²SCAN+rVV10": [-14.1, -11.5, -9.8], "rev-vdW-DF2": [-15.8, -12.9, -11.0], "optB88-vdW": [-11.6, -9.5, -8.1], "HSE06-D3(BJ)": [-13.1, -10.7, -9.1], "ωB97M-V": [-12.7, -10.4, -8.8], "spread": [4.2, 3.4, 2.9]}}]}}, "notes_on_the_results": {"doubts": ["Every OH bridges two Zr, whereas half of those on the like face of HfO₂ are terminal, so the two differ in their sites as well as their cation."]}, "run_times": ["annealing of the layer with the learned potential PET-MAD and D3(BJ), 2 runs (148 to 159 atoms): 531 to 683 s each on 16 vCPUs (AMD EPYC).", "search for the precursor's poses on the layer with the learned potential PET-MAD and D3(BJ), 2 runs (165 to 176 atoms): 641 to 994 s each on 16 vCPUs (AMD EPYC).", "search for the precursor's reaction in the layer with the learned potential PET-MAD and D3(BJ), 6 runs (165 to 176 atoms): 2,176 to 3,611 s each on 16 vCPUs (AMD EPYC, Intel Xeon).", "r²SCAN+rVV10 relaxation of a molecule in the DFT code, with the learned potential PET-MAD choosing the steps, 2 runs (2 to 17 atoms): 14 to 42 s each on 8 vCPUs (AMD EPYC).", "r²SCAN+rVV10 single point of a molecule in the DFT code, with a search for lower electronic states, 2 runs (2 to 17 atoms): 18 to 45 s each on 8 vCPUs (AMD EPYC).", "r²SCAN+rVV10 relaxation, with the learned potential PET-MAD choosing the steps, 26 runs (148 to 176 atoms): 24 to 789 s each on 16 vCPUs (AMD EPYC, Intel Xeon).", "anneals by molecular dynamics, and relaxations with a learned potential, and not DFT, 10 runs (165 to 176 atoms): 138 to 192 s each on one shared H100.", "r²SCAN+rVV10 single point, with a search for lower electronic states, 20 runs (148 to 176 atoms): 167 to 1,197 s each on 16 vCPUs (AMD EPYC, Intel Xeon).", "r²SCAN+rVV10 search for a saddle in the DFT code, with the learned potential PET-MAD choosing the steps, 11 runs (165 to 176 atoms): 181 to 1,303 s each on 16 vCPUs (AMD EPYC, Intel Xeon).", "rev-vdW-DF2 single point, with a search for lower electronic states, 2 runs (148 to 159 atoms): 78 to 84 s each on 16 vCPUs (AMD EPYC).", "optB88-vdW single point, with a search for lower electronic states, 2 runs (148 to 159 atoms): 87 to 88 s each on 16 vCPUs (AMD EPYC).", "HSE06-D3(BJ) single point, with a search for lower electronic states, 2 runs (148 to 159 atoms): 20 to 21 s each on one H200.", "ωB97M-V single point, with a search for lower electronic states (159 atoms): 51 s on one H200.", "rev-vdW-DF2 single point of a molecule in the DFT code, with a search for lower electronic states, 2 runs (2 to 17 atoms): 12 to 36 s each on 8 vCPUs (AMD EPYC).", "optB88-vdW single point of a molecule in the DFT code, with a search for lower electronic states, 2 runs (2 to 17 atoms): 10 to 38 s each on 8 vCPUs (AMD EPYC).", "HSE06-D3(BJ) single point of a molecule in the DFT code, with a search for lower electronic states (17 atoms): 16 s on one H200.", "ωB97M-V single point of a molecule in the DFT code, with a search for lower electronic states (17 atoms): 24 s on one H200.", "HSE06-D3(BJ) single point of a molecule in the DFT code, with a search for lower electronic states (2 atoms): 11 s on 8 vCPUs (AMD EPYC).", "ωB97M-V single point of a molecule in the DFT code, with a search for lower electronic states (2 atoms): 28 s on 8 vCPUs (AMD EPYC).", "rev-vdW-DF2 single points on 9 structures in the DFT code, with a search for lower electronic states, 2 runs (165 to 176 atoms): 468 to 1,484 s each on 16 vCPUs (AMD EPYC, Intel Xeon).", "optB88-vdW single points on 9 structures in the DFT code, with a search for lower electronic states, 2 runs (165 to 176 atoms): 468 to 1,502 s each on 16 vCPUs (AMD EPYC, Intel Xeon).", "HSE06-D3(BJ) single points on 9 structures in the DFT code, with a search for lower electronic states, 2 runs (165 to 176 atoms): 196 to 237 s each on one H100.", "ωB97M-V single points on 9 structures in the DFT code, with a search for lower electronic states, 2 runs (165 to 176 atoms): 490 to 547 s each on one H100.", "ωB97M-V single point, with a search for lower electronic states (148 atoms): 42 s on one H100.", "r²SCAN+rVV10 force constants by finite differences in the DFT code, 3 runs (148 to 165 atoms): 182 to 2,807 s each on 16 vCPUs (AMD EPYC, Intel Xeon).", "r²SCAN+rVV10 force constants by finite differences in the DFT code (17 atoms): 810 s on 8 vCPUs (AMD EPYC)."]}